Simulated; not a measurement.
{"formula": "CaMgSi", "space_group": "F-43m", "property": "refractive index and optical absorption", "method": {"name": "r²SCAN by independent particles, moved to HSE06's gap, without excitons, local fields, phonons or spin–orbit coupling", "program": "dft", "known_error": "In our tests on 54 crystals with direct gaps over 1.2 eV, it missed the refractive index measured below the gap by 3% on average, while Abbe numbers were about a quarter too high, and absorption near the edge was often only half the measured."}, "notes": ["The onsets share the error of HSE06's gap. In our tests on 150 semiconductors to which it gave 1 to 4 eV, HSE06 missed the measured gap by 0.3 eV on average, and was up to about 1 eV too narrow in ionic ones."], "caution": "Some of these results are doubtful; see the notes after them.", "values": {"refractive_index_at_long_wavelengths": 3.29, "electronic_permittivity": 10.9, "refractive_index_at_589_nm": 4.18, "abbe_number": null, "onset_of_direct_absorption_at_1_per_μm_eV": 1.69, "onset_above_band_gap_eV": 0.61, "onset_of_direct_absorption_at_10_per_μm_eV": 1.8, "direct_absorption_at_589_nm_per_μm": 21, "efficiency_of_an_ideal_solar_cell_0.5_μm_thick_by_direct_absorption_percent": 16.1}, "structure": {"cell": {"a": 6.736}, "sites": [["Ca", "4a", 0, 0, 0], ["Mg", "4b", 0.5, 0.5, 0.5], ["Si", "4c", 0.25, 0.25, 0.25]], "relaxed_in": "r²SCAN", "starting_structure": "a calculated one from the Open Quantum Materials Database"}, "ground_state": {"method": "r²SCAN", "program": "dft", "energy_above_hull_meV_per_atom": 91, "magnetic_order": "none"}, "notes_on_the_results": {"notes": ["Every transition is moved up by 0.27 eV, which makes the least direct gap 1.69 eV, as in HSE06. The band gap in HSE06 is 1.08 eV, and without phonons nothing is absorbed between the two.", "The transition across r²SCAN's least direct gap, at X, is allowed: its Kane energy 2|p|²/m is 2.85 eV, as a mean over polarisations. That is summed over the 2 transitions within about 0.03 eV of the lowest.", "Up to 9 eV, the mean ε₂, smoothed by 0.1 eV, has peaks of 22 at 4.0 eV, 6.0 at 5.7 eV and 1.8 at 8.2 eV.", "Light of 589 nm lies above the direct gap, so the index there is the real part of a complex one, which we haven't tested and which can change fast with the wavelength. The index doesn't rise from 656 nm to 486, where it is 4.29 and 4.06, so it has no Abbe number.", "Sunlight (AM1.5G) offers 44.7 mA/cm² above the band gap of 1.08 eV, of which a film 500 nm thick on a mirror, with no reflection at its front, absorbs 22.8 by direct transitions. With only the radiative loss of a perfect absorber with that gap, a film's efficiency would be 16.1%. With so indirect a gap a real film also absorbs with a phonon's help, as silicon does, and could be far more efficient.", "The remaining notes are on the crystal's structure and ground state.", "The crystal lies 91 meV per atom above another structure of this formula, a measured one (COD 4000954) in space group Pnma.", "At its size, the gap in r²SCAN is typically 20 to 40% too narrow, by our tests, and can be under half the real one."]}, "run_times": {"this_property": ["HSE06 single point with band energies (3 atoms, 6×6×6 k-mesh, bands at 1 k-point): 10 s on 16 vCPUs (Intel Xeon).", "r²SCAN single point with independent-particle optics (3 atoms, 432 k-points, 32 bands, k·p interpolation between the k-points): 31 s on 4 vCPUs (Intel Xeon).", "r²SCAN single point with independent-particle optics (3 atoms, 432 k-points, 1 k-point for the optics, 11 empty bands): 5 s on 4 vCPUs (Intel Xeon).", "Together these used 5.1 vCPU-minutes."]}}